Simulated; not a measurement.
{"film": "NiSi2", "face": "NiSi₂(111)", "precursor": "Ni(dmap)2", "co_reactants": ["SiH4"], "abbreviations": {"Hdmap": "1-dimethylamino-2-propanol, C5H13NO", "dmap": "1-dimethylamino-2-propoxide, C5H12NO"}, "about": "A calculated cycle of thermal atomic layer deposition (ALD), in growth on one face of the film itself, so it says nothing of nucleation on another material. Its values are calculated, and use a measurement only where they say so. The precursor and the process may never have been tried, and volatility wasn't calculated. * marks an adsorbed species, (g) a gas and (s) a solid. Formulas show which atoms are joined, and no multiple bonds.", "caveat": "In rev-vdW-DF2's tests of this slab with Cl, CO and an adatom, a finer k-mesh than the energies' moved an energy of adsorption by up to 0.02 eV (2.5%), a wider cell (where the site was the same) by 0.009 eV (1.1%), and more held layers by 0.01 eV (1.2%), where the percentages are of those energies' mean size.", "series": ["Thermal ALD on NiSi₂(111) with SiH4, in which the metal's precursor changes", "Thermal ALD on NiSi₂(111) from Ni(dmap)2, in which the co-reactant changes", "Thermal ALD from Ni(dmap)2 and SiH4, in which the film or its face changes"], "conditions": "Ni(dmap)2 at 10 Pa for 2 s, then SiH4 at 100 Pa for 10 s, each followed by 5 s in vacuum.", "method": {"slab": "The slab was cut from the crystal at rev-vdW-DF2's lattice (a = 5.437 Å), and is 10.9 Å thick, with its lowest 50% of atoms held and Si outermost. In rev-vdW-DF2 it had the lowest surface energy of 18 endings of 9 low-index faces that aren't polar, each in its smallest cell, at chemical potentials midway between those of the film's equilibria with its two neighbouring solids.", "dft": "Plane-wave PAW DFT in our DFT code. Each adsorbed fragment and each step was calculated alone on a slab about 11 to 14 Å wide. Learned potentials proposed poses and paths, and rev-vdW-DF2 gave the structures and the adsorbates' harmonic vibrations. r²SCAN+rVV10, optB88-vdW and RPBE are single points on those. optB88-vdW is close kin to rev-vdW-DF2, so their agreement shows little. RPBE has no dispersion, and can leave a molecule unbound on those structures, which acts as a false barrier to its landing, so its kinetics means little for bulky precursors.", "network": "The steps were listed by rule: the loss of each ligand, the scissions of small fragments, chosen transfers of H and of ligands, and the ways to volatile products. A step outside that list may be faster. A metal complex or silane that any of our cycles doses is taken only in the pose in which it lands, even where a step makes it on the face. Some have a form that is lower by 0.2 to about 2 eV, so such a step can be far too slow. A larger ligand breaks down only by the one or two routes that a rough search with the learned potential PET-MAD found easiest, and takes H in one order. That choice matters: for one Ru precursor, adding other cycles' carbon fragments cut the growth 7 to 600 times, and the precursor's own deposition thousands of times.", "rates": "Harmonic transition-state theory, on the adsorbates' own modes less a saddle's lowest, with those under 50 cm⁻¹ raised to that, and ideal gases with their full entropy. There's no tunnelling, and equivalent paths count once. Diffusion and a molecule's landing in its adsorbed state are assumed to have no barrier. An atom joins or leaves a solid, with no barrier, as a bare adatom. On a flat face a lone one usually lies well above the solid, so the last ligand may leave more easily at a real step or island. A metal atom can also do so with one of the face's O, as at a kink, and in a further run with one halogen. Either can give etching, which may or may not be real. Where DFT's layers of a compound film's own elements, or of Al or Zn, gather into islands, atoms also pass straight between those and the solids, which can speed etching as well as growth, though a step's values are a lone adatom's. Other atoms first have to leave theirs.", "simulation": "Our own mean-field rate equations, with 15 sites a nm² and nothing fitted to measurements, ran from the clean face for up to 100 cycles. Residues can go on building up for thousands, so even a growth that isn't marked as still changing may later fall, or stop. By-products never return, one with a metal, Si or B but no C or H leaves no faster than its vapour pressure in that functional allows (where it isn't also a reactant, and the calculated solids and 100 Pa of O2 can make it up; RPBE's is often many powers of ten above the others', and can give false etching), and the face keeps its structure. In a cycle, residues stay on top and block the face, and a solid that their chemical potentials favour is only noted. The precursor was also run by itself, on the steps that all its cycles on this face share, and once more with its metal's carbides, nitrides, oxides and phosphides free to grow and one atomic layer of the film within reach. Any carbon of its own can also become graphite, with no barrier, in a third such run, and in no other. In those three its own O, and its N except on a nitride, are crowded as its other fragments are. No other solid has a surface of its own, so the model can miss the growth of an oxide that ends a real window. The cycles ended sooner only where they repeated exactly, or were very slow to integrate. Any others are marked as still changing if their deposit varied by over 5% plus 0.005 atoms a nm² in the last 30, unless they swing. A swing's mean can depend on the time steps. The metal and each calculated compound of the film's two elements can grow, with no barrier to nucleation or to mixing, though a bare metal atom reaches a compound only through its pure solid, and one atomic layer of the earlier film can react in each cycle, or in the whole of a reactant's run by itself. Many windows rest on that depth. Si or B that nothing takes up stays adsorbed, so its dose limits itself by assumption. Bare foreign adatoms that are under 1e-20 a site name no solid, unless the face also holds islands of them, or bare carbon chains.", "crowding": "A fragment's binding weakens as in DFT's layers of it, or of one with the same two or more atoms other than H, and steeply beyond the densest, which a small cell can make too sharp for a large ligand. Any other, and NH3, is raised by the layer's spreading pressure times its van der Waals footprint, and if it's volatile by at most its binding. Any attraction in DFT's layers is left out, unless single atoms gather into islands. A gas with a calculated vapour pressure counts as volatile above 1e-4 Pa, a sharp switch that can itself start or stop the growth. Only this cycle's own layers lend their curves, so another cycle on this face may crowd the same fragment differently. A molecule that may lie on top of the layer takes almost no room, so one that evaporates slowly can pile up past a layer. A metal complex's saddle is raised as its reactants are, and any other by the mean of its two sides. There are no hydrogen bonds between unlike species, so NH3 and H2O are hindered too much. In 5678 of our rev-vdW-DF2 calculations of a fragment or a saddle in a layer of another, made after this rule was chosen, the mean rise was 0.52 eV, and 0.80 eV by this rule, whose mean error was 0.50 eV (77% of the rises' mean size). 40% of those layers were of O, CO, Cl or F, and 75% on pure metals. A full layer can jam, since a step's products need their whole size in it, which can give a false lack of growth. Growth can be very sensitive to those sizes: making one residue 7% smaller cut one cycle's a hundredfold, and giving fragments that differ only in H their own sizes, in place of one, moved some onsets by over 200 K, in several functionals alike. The model also assumes that H crowds only H, that bare metal atoms crowd only each other, that a co-reactant's own O, N, halogen, Si, B, Al or Zn species crowd only each other (but for O beside a halide or oxide precursor), and that all the rest crowd each other. In DFT's layers those groups do crowd each other. The assumption stands in for a real layer's defects and for reactions on top of it, so the groups' amounts can add up to more than a real face holds. One further run has a single group. Where a layer was calculated in two cells, and its lone fragment binds more strongly in the wider one than in the narrower, that gain is left out, as is any smaller repulsion."}, "checks_against_measurements": ["This model missed our pass mark against published processes (70% of each outcome right, and temperatures within 50 K, better than guessing their median and 75% in order). So did an earlier version, whose cases guided its changes. It ran at its own doses, on flat faces, and is fitted to no case, but wasn't built blind to any. Growth counted, self-limited or not, at any temperature that the paper tried, unless one foreign solid stayed favoured. The figures are rev-vdW-DF2's. Its new cases are too few for a pass. Of 6 processes that grew the metal, it grew it in 3, but all of those are just old cases with one more dose. In 6 that grew an oxide or a nitride, it grew no metal, but nothing else either. For 7 precursors, its temperatures of decomposition were a mean 219 K from the published ones (42% of the absolute temperature; +162 K with its sign), or 120 K (23%; +40 K) if their carbon can become graphite, against 85 K for guessing their median. Many of the published ones are only upper bounds, and one is disputed. On the old cases, which are no test of the changes, it grew the metal in 19 of the 24 that did (RPBE in 4, and rev-vdW-DF2 in 2 if every adsorbate crowds every other), and wrongly in 3 of the 11 that didn't. It was off by 78 K (16%; +58 K) in 18 lowest reported temperatures of growth, against 47 K for guessing, and by 267 K (50%; +255 K) in 8 of decomposition, or 126 K (24%; +37 K) with graphite, against 86 K. Temperatures outside 50 to 650 °C count as those ends, and without graphite 9 of the 15 precursors didn't decompose below 650 °C. Most of the processes that grew the metal burn the ligands of Ru, Rh or Ir, and none confirms the model's growth from a chloride, or of a silicide or an aluminide.", "Against the tabulated enthalpies of 26 whole reactions of 12 precursors (halides, carbonyls and RuO₄), for each molecule of precursor, the mean absolute error was 1.57 eV (47% of the mean size) in rev-vdW-DF2, 1.59 (47%) in r²SCAN+rVV10, 1.94 (57%) in optB88-vdW and 1.76 (52%) in RPBE. Every one was too far uphill in every method, so the methods' spread doesn't show this error. VASP repeated three of them in all but RPBE, and was a further 0.05 to 0.36 eV uphill (2% to 13% of the error). In rev-vdW-DF2, 93 differences between them of over 0.3 eV (5.1 on average) were 15% off, and 95% had the right sign. So rev-vdW-DF2 missed our pass mark (0.5 eV and 15%). For 3 that burn two precursors' ligands, the mean absolute error was 5.53 eV (8.9% of the mean size) in rev-vdW-DF2, 4.46 (7.1%) in r²SCAN+rVV10, 5.67 (9.1%) in optB88-vdW and 4.88 (7.8%) in RPBE. So rev-vdW-DF2 missed our pass mark (the same).", "Against 15 barriers of small molecules on Ru, Rh, Ir and NiAl, derived from measurements (three are those of functionals that match molecular beams, one of them RPBE), the mean absolute error was 0.41 eV (46% of the mean size) in rev-vdW-DF2, 0.50 (55%) in r²SCAN+rVV10, 0.35 (39%) in optB88-vdW and 0.16 (18%) in RPBE. On average rev-vdW-DF2 put the 7 from the gas 0.56 eV (77%) too low, the 5 splittings on the surface 0.29 eV (31%) too low and the 3 recombinations 0.28 eV (22%) too high. In rev-vdW-DF2, 29 differences between them of over 0.2 eV (0.87 on average) were 58% off, and 86% had the right sign. So rev-vdW-DF2 missed our pass mark (0.2 eV and 25%, with differences under 50% off and 85% right in sign). RPBE met it. Trends between faces are barely tested. No measured case had a halogen, a precursor or a large ligand, or was on Mo or a silicide.", "Against 9 binding energies of H, O and small molecules on Ru, Rh and Ir, derived from measurements, the mean absolute error was 0.33 eV (29% of the mean size) in rev-vdW-DF2, 0.49 (43%) in r²SCAN+rVV10, 0.33 (29%) in optB88-vdW and 0.29 (25%) in RPBE. In rev-vdW-DF2, all of them were too strong. RPBE's error is mostly that of NH₃ and two alkanes, which it binds too weakly or not at all. In rev-vdW-DF2, 7 differences between them of over 0.2 eV (0.61 on average) were 25% off, and 100% had the right sign. So rev-vdW-DF2 missed our pass mark (0.2 eV and 25%, with differences under 50% off and 85% right in sign). Trends between faces are barely tested. No measured case had a halogen, a precursor or a large ligand, or was on Mo or a compound."], "this_network": {"fragments": 80, "steps": {"with a saddle": 118, "with no saddle on their lowest proposed path": 5, "with an estimated top": 3, "dropped, since a fragment of theirs falls apart by itself": 1}, "layers": 21}, "how_steps_are_given": "Each functional's list is the reaction energy and the barrier (electronic, in eV), and log10 of the rate constant per second at 200, 300 and 400 °C. All are for the bare face, and count from reactants that lie apart, so crowding changes them. A rate is the constant times each reactant's coverage, and a landing's is for one site at its dose's pressure. The bonds and the prefactor are rev-vdW-DF2's, and the prefactor goes with the electronic barrier at 300 °C. The lists of fastest steps rank only scissions, chosen transfers and desorption, and not additions or most other reverse steps, which may be faster.", "cycle": {"simulation": "rev-vdW-DF2's at 400 °C", "outcome": "no growth of NiSi2, with solid SiO2 favoured", "route": "A closed route for one unit of film, which doesn't run at any useful rate. It's pieced together from the commonest steps in any of that simulation's cycles, with a preference for taking up a co-reactant and for ordinary by-products.", "net": {"reaction": "Ni(dmap)2(g) + 2 SiH4(g) → NiSi2(s) + CH3N(CH3)CH2C(CH3)O(g) + CH3CHCH2(g) + CH3NCH2(g) + 4 H2(g) + H2O(g)", "electronic energy, and free energy at 200, 300 and 400 °C with each gas at 1 bar, in eV": {"rev-vdW-DF2": [0.11, -4.09, -4.87, -5.67], "r²SCAN+rVV10": [0.51, -3.68, -4.47, -5.26], "optB88-vdW": [0.52, -3.67, -4.46, -5.25], "RPBE": [-0.81, -5.0, -5.78, -6.58]}, "agreement": "The functionals agree on the sign at 300 °C, where they differ by up to 1.32 eV, or 27% of its mean size.", "by_other_methods": {"about": "Enthalpy at 298 K, partly from measurement. The gases and the solid's free atoms are in each method, in Gaussians, with rev-vdW-DF2's vibrations. The atoms condense by their elements' measured enthalpies of sublimation (CRC Handbook, 2000), and a compound forms from its elements in rev-vdW-DF2. It has no spin–orbit coupling, whose lowering of a heavy atom would put deposition further downhill. No rate or simulation uses it. Against the tabulated enthalpies of 12 reductions of gaseous halides and oxides by H₂, the mean absolute error was 0.46 eV (20% of the mean size) in ωB97M-V, 0.55 (23%) in ωB97M(2) and 0.35 (15%) in CCSD(T). So ωB97M-V missed our pass mark (0.5 eV and 15%). On the 26 reactions by which the slabs' methods were checked, the mean absolute error was 0.72 eV (21% of the mean size) in ωB97M-V, 0.85 (25%) in ωB97M(2) and 0.32 (9.4%) in CCSD(T). On the 3 that burn ligands, the mean absolute error was 1.68 eV (2.7% of the mean size) in ωB97M-V, 1.68 (2.7%) in ωB97M(2) and 0.32 (2.1%) in CCSD(T) (on the 1 that gave a value). No scored case had Rh or Ir. The double hybrid ωB97M(2) can break down on Ni and Co complexes: it gives 4.0 eV for Ni(CO)4 → Ni + 4 CO, over twice CCSD(T)'s 1.9. No scored case had Co.", "enthalpy_at_25_°C_eV": {"CCSD(T)": 0.19, "ωB97M-V": -0.24, "ωB97M(2)": 0.7}}}, "doses": [{"dose": "Ni(dmap)2", "sum": "Ni(dmap)2(g) + 2 Si* → NiSi2(s) + CH3N(CH3)CH2C(CH3)O(g) + CH3CHCH2(g) + CH3NCH2(g) + H2(g) + O*", "steps": [{"step": "Ni(dmap)2(g) → Ni(dmap)2*", "rev-vdW-DF2": [-1.5, 0.0, 3.7, 3.7, 3.6], "r²SCAN+rVV10": [-1.72, 0.0, 3.7, 3.7, 3.6], "optB88-vdW": [-1.69, 0.0, 3.7, 3.7, 3.6], "RPBE": [0.05, 0.05, -3.4, -3.0, -2.7]}, {"step": "Ni(dmap)2* → Ni(CH3N(CH3)CH2C(CH3)O)(dmap)* + H*", "note": "Its top isn't a converged saddle, but is held where a learned potential's was.", "rev-vdW-DF2": [-1.56, 0.63, 9.0, 9.9, 10.6], "r²SCAN+rVV10": [-1.64, 0.41, 11.4, 11.9, 12.3], "optB88-vdW": [-1.55, 0.57, 9.7, 10.5, 11.0], "RPBE": [-0.99, 0.69, 8.4, 9.4, 10.1], "log10_prefactor": 15.5}, {"step": "Ni(CH3N(CH3)CH2C(CH3)O)(dmap)* → Ni(dmap)* + CH3N(CH3)CH2C(CH3)O*", "rev-vdW-DF2": [-1.32, 9.0, 9.7, 10.2], "r²SCAN+rVV10": [-1.32, 0.45, 8.2, 9.0, 9.6], "optB88-vdW": [-1.23, 0.39, 8.9, 9.6, 10.1], "RPBE": [-1.33, 0.4, 8.7, 9.5, 10.0], "bonds_at_the_saddle": "Ni–O 2.02 Å", "log10_prefactor": 13.0}, {"step": "Ni(dmap)* → Ni* + dmap*", "note": "Its lowest proposed path had no saddle. Any further barrier is the height of a pose on that path over the lowest one.", "rev-vdW-DF2": [0.15, 0.58, 8.5, 9.6, 10.4], "r²SCAN+rVV10": [0.15, 0.64, 7.9, 9.1, 10.0], "optB88-vdW": [0.18, 0.56, 8.7, 9.8, 10.6], "RPBE": [0.2, 0.3, 10.8, 11.3, 11.6], "log10_prefactor": 14.7}, {"step": "dmap* → CH3N(CH3)CHCH(CH3)O* + H*", "rev-vdW-DF2": [0.61, 1.4, 1.0, 3.3, 5.0], "r²SCAN+rVV10": [0.58, 1.5, 0.0, 2.5, 4.3], "optB88-vdW": [0.56, 1.38, 1.2, 3.6, 5.2], "RPBE": [0.48, 1.07, 4.5, 6.3, 7.5], "bonds_at_the_saddle": "C–H 2.03 Å", "log10_prefactor": 15.7}, {"step": "CH3N(CH3)CHCH(CH3)O* → CH3N(CH2)CHCH(CH3)O* + H*", "note": "Its lowest proposed path had no saddle. Any further barrier is the height of a pose on that path over the lowest one.", "rev-vdW-DF2": [-0.25, 0.82, 5.1, 6.5, 7.5], "r²SCAN+rVV10": [-0.42, 0.79, 5.4, 6.8, 7.8], "optB88-vdW": [-0.24, 0.83, 4.9, 6.4, 7.5], "RPBE": [-0.11, 0.89, 4.4, 6.0, 7.1], "log10_prefactor": 13.7}, {"step": "CH3N(CH2)CHCH(CH3)O* → CH3CH(O)CHN(CH2)CH2* + H*", "rev-vdW-DF2": [-0.01, 0.86, 4.3, 5.7, 6.7], "r²SCAN+rVV10": [-0.05, 0.83, 4.6, 5.9, 6.8], "optB88-vdW": [-0.05, 0.85, 4.4, 5.8, 6.7], "RPBE": [0.04, 0.94, 3.5, 5.0, 6.1], "bonds_at_the_saddle": "C–H 1.86 Å", "log10_prefactor": 13.2}, {"step": "CH3CH(O)CHN(CH2)CH2* → CH3CHCHN(CH2)CH2* + O*", "rev-vdW-DF2": [0.14, 1.05, 2.9, 4.8, 6.2], "r²SCAN+rVV10": [0.13, 1.07, 2.7, 4.7, 6.0], "optB88-vdW": [0.09, 1.04, 3.0, 4.9, 6.2], "RPBE": [0.03, 1.2, 1.3, 3.5, 5.0], "bonds_at_the_saddle": "C–O 2.02 Å", "log10_prefactor": 14.1}, {"step": "CH3N(CH3)CH2C(CH3)O* → CH3N(CH3)CH2C(CH3)O(g)", "rev-vdW-DF2": [1.9, 1.9, 1.4, 4.7, 7.0], "r²SCAN+rVV10": [2.09, 2.09, -0.7, 3.0, 5.6], "optB88-vdW": [2.01, 2.01, 0.3, 3.8, 6.2], "RPBE": [0.32, 0.32, 13.0, 13.1, 13.1], "log10_prefactor": 21.4}, {"step": "CH3CHCHN(CH2)CH2* → CH2CHCHN(CH2)CH2* + H*", "rev-vdW-DF2": [0.62, 1.22, 1.5, 3.6, 5.0], "r²SCAN+rVV10": [0.58, 1.3, 0.7, 2.9, 4.4], "optB88-vdW": [0.56, 1.2, 1.8, 3.7, 5.1], "RPBE": [0.68, 1.16, 2.2, 4.1, 5.4], "bonds_at_the_saddle": "C–H 1.65 Å", "log10_prefactor": 14.3}, {"step": "CH2CHCHN(CH2)CH2* → CH2NCH2* + CH2CHCH*", "rev-vdW-DF2": [0.0, 1.41, -0.2, 2.2, 4.0], "r²SCAN+rVV10": [-0.12, 1.51, -1.4, 1.3, 3.1], "optB88-vdW": [-0.03, 1.39, 0.0, 2.4, 4.1], "RPBE": [-0.05, 1.33, 0.6, 2.9, 4.5], "bonds_at_the_saddle": "C–N 2.02 Å", "log10_prefactor": 14.6}, {"step": "CH2NCH2* + H* → CH3NCH2*", "rev-vdW-DF2": [-0.17, 0.61, 7.0, 8.1, 8.9], "r²SCAN+rVV10": [0.0, 0.78, 5.1, 6.5, 7.5], "optB88-vdW": [-0.22, 0.59, 7.2, 8.2, 9.0], "RPBE": [-0.42, 0.47, 8.4, 9.3, 9.9], "bonds_at_the_saddle": "C–H 1.77 Å", "log10_prefactor": 13.4}, {"step": "CH2CHCH* + H* → CH3CHCH*", "rev-vdW-DF2": [-0.1, 0.98, 2.8, 4.6, 5.9], "r²SCAN+rVV10": [0.04, 1.16, 0.9, 3.0, 4.5], "optB88-vdW": [-0.08, 1.03, 2.3, 4.2, 5.5], "RPBE": [-0.33, 1.03, 2.3, 4.2, 5.5], "bonds_at_the_saddle": "C–H 1.74 Å", "log10_prefactor": 13.2}, {"step": "CH3CHCH* + H* → CH3CHCH2*", "rev-vdW-DF2": [-0.3, 1.04, 1.2, 3.0, 4.3], "r²SCAN+rVV10": [-0.2, 1.16, -0.1, 1.9, 3.4], "optB88-vdW": [-0.26, 1.16, -0.1, 1.9, 3.4], "RPBE": [-0.08, 1.38, -2.4, 0.0, 1.7], "bonds_at_the_saddle": "C–H 1.70 Å", "log10_prefactor": 12.2}, {"step": "CH3CHCH2* → CH3CHCH2(g)", "rev-vdW-DF2": [1.07, 1.07, 7.2, 9.0, 10.3], "r²SCAN+rVV10": [1.23, 1.23, 5.4, 7.6, 9.1], "optB88-vdW": [1.1, 1.1, 6.8, 8.7, 10.1], "RPBE": [0.33, 0.33, 13.0, 13.1, 13.1], "log10_prefactor": 18.4}, {"step": "CH3NCH2* → CH3NCH2(g)", "rev-vdW-DF2": [1.36, 1.36, 3.8, 6.1, 7.8], "r²SCAN+rVV10": [1.5, 1.5, 2.3, 4.9, 6.7], "optB88-vdW": [1.41, 1.41, 3.2, 5.7, 7.4], "RPBE": [0.59, 0.59, 11.9, 12.9, 13.1], "log10_prefactor": 18.1}, {"step": "2 H* → H2*", "rev-vdW-DF2": [0.52, 1.32, 0.0, 2.3, 3.9], "r²SCAN+rVV10": [0.79, 1.58, -2.8, 0.0, 1.9], "optB88-vdW": [0.54, 1.36, -0.5, 1.9, 3.5], "RPBE": [0.45, 1.36, -0.5, 1.9, 3.5], "bonds_at_the_saddle": "H–H 1.08 Å", "log10_prefactor": 13.9}, {"step": "H2* → H2(g)", "rev-vdW-DF2": [0.05, 0.05, 11.3, 11.2, 11.1], "r²SCAN+rVV10": [0.04, 0.04, 11.4, 11.3, 11.2], "optB88-vdW": [0.06, 0.06, 11.1, 11.1, 11.0], "RPBE": [-0.02, 0.0, 12.0, 11.8, 11.6], "log10_prefactor": 11.6}, {"step": "Ni* → Ni(s)", "reaction_energy_eV": {"rev-vdW-DF2": 0.28, "r²SCAN+rVV10": 0.28, "optB88-vdW": 0.23, "RPBE": 0.4}}, {"step": "Ni(s) + Si* → NiSi(s)", "reaction_energy_eV": {"rev-vdW-DF2": -1.08, "r²SCAN+rVV10": -1.17, "optB88-vdW": -0.95, "RPBE": -0.95}}, {"step": "NiSi(s) + Si* → NiSi2(s)", "reaction_energy_eV": {"rev-vdW-DF2": -0.1, "r²SCAN+rVV10": -0.3, "optB88-vdW": 0.01, "RPBE": -0.04}}]}, {"dose": "SiH4", "sum": "2 SiH4(g) + O* → 3 H2(g) + H2O(g) + 2 Si*", "steps": [{"step": "SiH4(g) → SiH4*", "times": "2", "rev-vdW-DF2": [-0.21, 0.0, 5.2, 5.1, 5.1], "r²SCAN+rVV10": [-0.2, 0.0, 5.2, 5.1, 5.1], "optB88-vdW": [-0.26, 0.0, 5.2, 5.1, 5.1], "RPBE": [0.09, 0.09, 3.0, 3.4, 3.7]}, {"step": "SiH4* → SiH3* + H*", "times": "2", "rev-vdW-DF2": [-0.73, 0.81, 3.7, 5.1, 6.1], "r²SCAN+rVV10": [-0.96, 0.76, 4.3, 5.5, 6.5], "optB88-vdW": [-0.71, 0.89, 2.9, 4.5, 5.5], "RPBE": [-0.6, 0.96, 2.2, 3.8, 5.0], "bonds_at_the_saddle": "Si–H 1.74 Å", "log10_prefactor": 12.3}, {"step": "SiH3* → SiH2* + H*", "times": "2", "rev-vdW-DF2": [0.04, 0.74, 4.7, 6.0, 6.9], "r²SCAN+rVV10": [-0.04, 0.82, 3.8, 5.2, 6.3], "optB88-vdW": [0.12, 0.84, 3.6, 5.1, 6.1], "RPBE": [0.11, 0.83, 3.7, 5.1, 6.2], "bonds_at_the_saddle": "Si–H 1.59 Å", "log10_prefactor": 12.5}, {"step": "SiH2* → SiH* + H*", "times": "2", "rev-vdW-DF2": [-0.1, 0.39, 9.5, 10.1, 10.5], "r²SCAN+rVV10": [-0.14, 0.42, 9.1, 9.8, 10.3], "optB88-vdW": [-0.12, 0.42, 9.2, 9.9, 10.3], "RPBE": [-0.13, 9.7, 10.3, 10.7], "bonds_at_the_saddle": "Si–H 1.98 Å", "log10_prefactor": 13.5}, {"step": "SiH* → Si* + H*", "times": "2", "note": "Its lowest proposed path only rose, with no saddle, so the barrier is a lower bound for that path.", "rev-vdW-DF2": [-0.28, 0.14, 11.8, 12.0, 12.2], "r²SCAN+rVV10": [-0.3, 0.19, 11.3, 11.6, 11.8], "optB88-vdW": [-0.32, 0.14, 11.8, 12.0, 12.2], "RPBE": [-0.33, 0.14, 11.8, 12.0, 12.1], "log10_prefactor": 13.2}, {"step": "2 H* → H2*", "times": "3", "values": "as above"}, {"step": "H2* → H2(g)", "times": "3", "values": "as above"}, {"step": "H* + O* → OH*", "rev-vdW-DF2": [-0.78, 0.72, 5.7, 6.9, 7.8], "r²SCAN+rVV10": [-0.86, 0.81, 4.8, 6.1, 7.1], "optB88-vdW": [-0.68, 0.81, 4.7, 6.1, 7.1], "RPBE": [-0.75, 0.88, 4.0, 5.5, 6.6], "bonds_at_the_saddle": "O–H 1.48 Å", "log10_prefactor": 13.3}, {"step": "OH* + H* → H2O*", "rev-vdW-DF2": [1.16, 1.65, -4.2, -1.2, 0.8], "r²SCAN+rVV10": [1.35, 1.85, -6.3, -3.0, -0.6], "optB88-vdW": [1.26, 1.77, -5.5, -2.4, -0.1], "RPBE": [1.13, 1.73, -5.1, -2.0, 0.2], "bonds_at_the_saddle": "O–H 1.32 Å", "log10_prefactor": 13.2}, {"step": "H2O* → H2O(g)", "rev-vdW-DF2": [0.26, 0.26, 12.7, 13.0, 13.1], "r²SCAN+rVV10": [0.35, 0.35, 11.8, 12.2, 12.5], "optB88-vdW": [0.25, 0.25, 12.9, 13.1, 13.1], "RPBE": [-0.05, 0.0, 13.0, 13.1, 13.1], "log10_prefactor": 15.3}]}]}, "competing_reactions": {"fastest_steps_of_each_reactant_and_ligand": {"Ni(dmap)2*": [{"step": "Ni(dmap)2* → Ni(CH3N(CH3)CH2C(CH3)O)(dmap)* + H*", "values": "as above"}, {"step": "Ni(dmap)2* → Ni(dmap)* + dmap*", "rev-vdW-DF2": [-3.48, 0.68, 6.1, 7.3, 8.2], "r²SCAN+rVV10": [-3.6, 0.48, 8.3, 9.1, 9.7], "optB88-vdW": [-3.34, 0.61, 6.8, 7.9, 8.7], "RPBE": [-3.08, 0.76, 5.3, 6.6, 7.6], "bonds_at_the_saddle": "Ni–N 2.08 Å", "log10_prefactor": 13.3}, {"step": "Ni(dmap)2* → Ni(dmap)2(g)", "rev-vdW-DF2": [1.5, 1.5, 3.5, 6.0, 7.8], "r²SCAN+rVV10": [1.72, 1.72, 1.2, 4.1, 6.2], "optB88-vdW": [1.69, 1.69, 1.5, 4.4, 6.4], "RPBE": [-0.05, 0.0, 13.0, 13.1, 13.1], "log10_prefactor": 19.3}], "SiH4*": [{"step": "SiH4* → SiH4(g)", "rev-vdW-DF2": [0.21, 0.21, 12.0, 12.1, 12.2], "r²SCAN+rVV10": [0.2, 0.2, 12.0, 12.2, 12.3], "optB88-vdW": [0.26, 0.26, 11.4, 11.7, 11.9], "RPBE": [-0.09, 0.0, 13.0, 13.1, 13.1], "log10_prefactor": 14.0}, {"step": "SiH4* → SiH3* + H*", "values": "as above"}], "dmap*": [{"step": "dmap* → CH3N(CH3)CHCH(CH3)O* + H*", "values": "as above"}, {"step": "dmap* → CH3N(CH3)CH2C(CH3)O* + H*", "rev-vdW-DF2": [0.61, 1.6, -1.9, 0.8, 2.7], "r²SCAN+rVV10": [0.63, 1.58, -1.7, 0.9, 2.8], "optB88-vdW": [0.57, 1.58, -1.8, 0.9, 2.8], "RPBE": [0.76, 1.6, -1.9, 0.8, 2.7], "bonds_at_the_saddle": "C–H 2.25 Å", "log10_prefactor": 14.8}]}, "the_precursor_alone": {"about": "One dose and purge of the precursor on the clean face at 400 °C, in rev-vdW-DF2's simulation.", "gases_given_off_less_taken_up_per_nm2": {"H2(g)": 11, "CH3NCH2(g)": 10, "Ni(dmap)2(g)": -10, "CH3N(CH3)CH2C(CH3)O(g)": 10, "CH3CHCH2(g)": 9.8, "C2H2(g)": 0.2, "C2H4(g)": 0.029}, "left_on_each_nm2": {"O*": 10, "CH2CHCH*": 0.27}, "one_of_its_routes": "1/3 NiSi2(s) + Ni(dmap)2(g) → 2/3 Ni2Si(s) + CH3N(CH3)CH2C(CH3)O(g) + CH3CHCH2(g) + CH3NCH2(g) + H2(g) + O*", "steps": [{"step": "Ni(dmap)2(g) → Ni(dmap)2*", "values": "as above"}, {"step": "Ni(dmap)2* → Ni(CH3N(CH3)CH2C(CH3)O)(dmap)* + H*", "values": "as above"}, {"step": "Ni(CH3N(CH3)CH2C(CH3)O)(dmap)* → Ni(dmap)* + CH3N(CH3)CH2C(CH3)O*", "values": "as above"}, {"step": "Ni(dmap)* → Ni* + dmap*", "values": "as above"}, {"step": "dmap* → CH3N(CH3)CHCH(CH3)O* + H*", "values": "as above"}, {"step": "CH3N(CH3)CHCH(CH3)O* → CH3N(CH2)CHCH(CH3)O* + H*", "values": "as above"}, {"step": "CH3N(CH2)CHCH(CH3)O* → CH3CH(O)CHN(CH2)CH2* + H*", "values": "as above"}, {"step": "CH3CH(O)CHN(CH2)CH2* → CH3CHCHN(CH2)CH2* + O*", "values": "as above"}, {"step": "CH3N(CH3)CH2C(CH3)O* → CH3N(CH3)CH2C(CH3)O(g)", "values": "as above"}, {"step": "CH3CHCHN(CH2)CH2* → CH2CHCHN(CH2)CH2* + H*", "values": "as above"}, {"step": "CH2CHCHN(CH2)CH2* → CH2NCH2* + CH2CHCH*", "values": "as above"}, {"step": "CH2NCH2* + H* → CH3NCH2*", "values": "as above"}, {"step": "CH2CHCH* + H* → CH3CHCH*", "values": "as above"}, {"step": "CH3CHCH* + H* → CH3CHCH2*", "values": "as above"}, {"step": "CH3CHCH2* → CH3CHCH2(g)", "values": "as above"}, {"step": "CH3NCH2* → CH3NCH2(g)", "values": "as above"}, {"step": "2 H* → H2*", "values": "as above"}, {"step": "H2* → H2(g)", "values": "as above"}, {"step": "Ni* → Ni(s)", "values": "as above"}, {"step": "2/3 NiSi2(s) → 1/3 Ni2Si(s) + Si*", "times": "2", "reaction_energy_eV": {"rev-vdW-DF2": 0.22, "r²SCAN+rVV10": 0.38, "optB88-vdW": 0.13, "RPBE": 0.14}}, {"step": "1/2 Ni(s) + Si* → 1/2 NiSi2(s)", "times": "2", "reaction_energy_eV": {"rev-vdW-DF2": -0.59, "r²SCAN+rVV10": -0.73, "optB88-vdW": -0.47, "RPBE": -0.49}}]}, "by_thermodynamics": {"about": "Each reactant's most favourable overall reaction by itself or with the film, whatever its rate, among the calculated solids and this network's gases, by rev-vdW-DF2's free energy at 300 °C.", "Ni(dmap)2": {"reaction": "27/2 NiSi2(s) + Ni(dmap)2(g) → 1/2 Si3N4(s) + 29/2 NiSi(s) + SiO2(s) + 10 SiC(s) + 12 H2(g)", "electronic energy, and free energy at 200, 300 and 400 °C with each gas at 1 bar, in eV": {"rev-vdW-DF2": [-12.47, -20.58, -21.72, -22.88], "r²SCAN+rVV10": [-12.01, -20.13, -21.27, -22.43], "optB88-vdW": [-14.07, -22.19, -23.32, -24.49], "RPBE": [-8.52, -16.64, -17.78, -18.94]}, "agreement": "The functionals agree on the sign at 300 °C, where they differ by up to 5.54 eV, or 26% of its mean size."}, "SiH4": {"reaction": "SiH4(g) → Si(s) + 2 H2(g)", "electronic energy, and free energy at 200, 300 and 400 °C with each gas at 1 bar, in eV": {"rev-vdW-DF2": [-0.24, -0.74, -0.84, -0.94], "r²SCAN+rVV10": [-0.18, -0.69, -0.78, -0.88], "optB88-vdW": [-0.2, -0.7, -0.8, -0.9], "RPBE": [0.0, -0.51, -0.6, -0.7]}, "agreement": "The functionals agree on the sign at 300 °C, where they differ by up to 0.24 eV, or 32% of its mean size."}}, "decomposition_in_the_gas": {"method": "Single points in Gaussian bases in our DFT code, on PBE0-D3(BJ) structures, for the single steps that a search with the learned potential OrbMol-v2 found likeliest. Saddles have transition-state theory's rates, and bonds that break without one a ceiling, from rejoining at every collision. The rates are for 10 Pa of the vapour in 100 Pa of N2, and are forward ones alone, so less is lost where the products rejoin. Surfaces, chains and routes of several steps aren't counted, and can be far faster. Against 5 measured rates of silanes' and aluminium alkyls' eliminations at high pressure, the rates were off by a mean factor of 18.1 in ωB97M-V, 19.8 in PBE0-D3(BJ) and 86.0 in r²SCAN-D4. As free-energy barriers, in ωB97M-V, 8 differences between them of over 0.2 eV (0.68 on average) were 29% off, and 100% had the right sign. So ωB97M-V missed our pass mark (tenfold, with differences under 50% off and 85% right in sign). No transition metal's rate was checked, nor the slowing at low pressure. These rates aren't in the simulation.", "Ni(dmap)2": {"fastest_at_400_°C": "Ni(dmap)2 → NiH(dmap) + CH3N(CH3)CH2C(CH3)O", "doubts": ["Some of these results are doubtful; see the notes after them."], "log10 of the calculated channels' forward rate per second at 200, 300 and 400 °C": {"ωB97M-V": [-4.7, -1.4, 0.9], "PBE0-D3(BJ)": [-3.3, -0.3, 1.9], "r²SCAN-D4": [-3.3, 0.2, 2.5], "ωB97M(2)": [-8.7, -3.2, 0.1], "CCSD(T)": [-6.8, -1.6, 0.8]}, "notes_on_the_results": {"doubts": ["The total lacks Ni(dmap)2 → Ni(dmap)(CH3) + CH3N(CH3)CH2CHO, which has no rate but may be faster.", "The fastest channel, Ni(dmap)2 → NiH(dmap) + CH3N(CH3)CH2C(CH3)O, needs a change of spin, so its real rate may be lower by many powers of ten.", "ωB97M-V's energy of Ni(dmap)2 → NiH(dmap) + CH3N(CH3)CH2C(CH3)O is 44 kJ/mol below CCSD(T)'s 293 (both electronic), so the main value is unsure.", "The energy of Ni(dmap)2 → NiH(dmap) + CH3N(CH3)CH2C(CH3)O by ωB97M(2) lies 49 kJ/mol outside the other functionals' 243 to 262 (all electronic). Either side may be wrong."]}}, "SiH4": {"fastest_at_400_°C": "SiH4 → SiH2 + H2", "doubts": ["This molecule is one of the check's. At 837 °C and high pressure, ωB97M-V's rate for single molecules is 7.4 times too slow."], "log10 of the calculated channels' forward rate per second at 200, 300 and 400 °C": {"ωB97M-V": [-13.9, -9.4, -6.3], "PBE0-D3(BJ)": [-14.8, -10.2, -6.9], "r²SCAN-D4": [-15.2, -10.5, -7.2], "ωB97M(2)": [-14.9, -10.2, -7.0], "CCSD(T)": [-14.4, -9.8, -6.7]}}}}, "simulated_growth": {"about": "Simulated every 25 °C. Growth is the metal's atoms a nm² in the last cycle, and counts from 0.15. It's unlimited, as in chemical vapour deposition, if it's over 30 or if a dose of the precursor by itself still deposits over a quarter as much after 200 to 1,900 s of it, on the shared steps, which lack any traps or routes that this cycle's add. That deposit may then still be changing, by tenfold or more. What one reactant deposits otherwise is named at about that share, and etching is a net loss of the metal. Such rates assume an endless supply of gas. Self-limited growth needn't be saturated, since the cycle may clear the residues that stop a reactant by itself. A window is where growth is self-limited, the metal's share of the deposit is within 9 at.% of the film's, the precursor doesn't go on depositing with its residues, and no foreign solid is named. One is named only if it's favoured at the end of every dose (in unlimited growth, of the precursor's), among the elements and the incomplete set of compounds, nearly all binary, that were calculated. The face also has to hold over one atom a nm² of each of its foreign elements, even if only in whole ligands, so a solid may be favoured within a window too. Of several, the one that gains most for each of its atoms is named, though another may be more stable. Where the cycles swing, and no solid passes that test in all of them, one that passes it in over half of them is named. All four functionals put every checked deposition from a halide, a carbonyl or RuO4 too far uphill, by about half of its enthalpy's mean size, so a lack of growth, or etching, may be false even where they agree.", "doubt": "Any metal from the precursor by itself grows at this compound face's rates, though it would soon cover the face, so such growth may be false. The precursor's carbon has no sink in the model's main runs, so any that stays shuts the face, and limits the growth by assumption. A lack of deposition by the precursor alone, or a window's upper end, is therefore no sign that it's stable. In the other limit, if its carbon can also become graphite with no barrier, which may be too easy, the precursor alone still stops up to 650 °C in rev-vdW-DF2. Other residues, or fragments that don't reach bare C, can still shut the face, so that is no sign of stability either. Near or below the simulated amounts of O*, DFT's layers rebuild the face or react, so their saturation is unsure, and a real face may go on reacting.", "rev-vdW-DF2": {"outcomes": {"50 to 575 °C": "no growth of NiSi2, with solid SiO2 favoured", "600 to 650 °C": "unlimited growth, with solid SiO2 favoured"}, "°C": [100, 150, 200, 250, 300, 350, 400], "Ni in a cycle": [0, 0, 0, 0.018, 0, 0, 0], "Si in a cycle": [0, 0, 0.02, 0.038, 0, 0, 0], "Ni from the precursor alone, with no sink for its carbon": [0, 0, 0, 0.021, 0, 0, 0.005], "Ni from the precursor alone, if its residues can form solids, and its carbon graphite, with no barrier": [0, 0, 0, 0.021, 0, 0, 0], "still_changing_in_the_last_cycle": "225 to 250 °C", "earlier_cycles_that_did_grow_where_the_last_doesn't,_if_ten_or_more": {"250 °C": 17, "275 °C": 14, "300 °C": 12}, "C left in broken ligands by its first dose": [6.4, 12, 17, 12, 6.0, 2.5, 0.86], "at_400_°C_where_the_cycles_give_no_growth": {"left_on_each_nm2": {"Si*": 16, "O*": 11}, "most_limiting_step": "None was confirmed. Making CH2CHCH* → C2H2* + CH2* ten times faster both ways raises the growth a few cycles later from 0.00032 to 0.00066, the most of 26 tried that pile up no residue, but that gain fades. Over the last 20 of 200 more cycles the mean growth is 0.00025 with that haste, and 0.00021 without. No other step was followed so long."}}, "r²SCAN+rVV10": {"outcomes": {"50 to 625 °C": "no growth of NiSi2, with solid SiO2 favoured", "650 °C": "unlimited growth, with solid SiO2 favoured"}, "°C": [100, 150, 200, 250, 300, 350, 400], "Ni in a cycle": [0, 0, 0, 0.0078, 0.034, 0, 0], "Si in a cycle": [0, 0, 0.011, 0.016, 0.068, 0, 0], "Ni from the precursor alone, with no sink for its carbon": [0, 0, 0, 0, 0.024, 0, 0], "Ni from the precursor alone, if its residues can form solids, and its carbon graphite, with no barrier": [0, 0, 0, 0, 0.024, 0, 0], "still_changing_in_the_last_cycle": "250 and 300 °C", "earlier_cycles_that_did_grow_where_the_last_doesn't,_if_ten_or_more": {"325 °C": 18, "350 °C": 10}, "C left in broken ligands by its first dose": [8.9, 10, 20, 19, 16, 5.8, 2.7], "at_400_°C_where_the_cycles_give_no_growth": {"left_on_each_nm2": {"Si*": 16, "O*": 11}, "most_limiting_step": "None was confirmed. Making dmap* → CH3N(CH3)CH2C(CH3)O* + H* ten times faster both ways raises the growth a few cycles later from 0.00011 to 0.0002, the most of 2 tried that pile up no residue, but that gain fades. Over the last 20 of 200 more cycles the mean growth is 0.00011 with that haste, and 7.7e-05 without. No other step was followed so long."}}, "optB88-vdW": {"outcomes": {"50 to 550 °C": "no growth of NiSi2, with solid SiO2 favoured", "575 to 650 °C": "unlimited growth, with solid SiO2 favoured"}, "°C": [100, 150, 200, 250, 300, 350, 400], "Ni in a cycle": [0, 0, 0, 0.0054, 0, 0, 0], "Si in a cycle": [0, 0, 0, 0.047, 0, 0, 0], "Ni from the precursor alone, with no sink for its carbon": [0, 0, 0, 0.027, 0.013, 0.014, 0.019], "Ni from the precursor alone, if its residues can form solids, and its carbon graphite, with no barrier": [0, 0, 0, 0.027, 0.013, 0.014, 0.019], "still_changing_in_the_last_cycle": "225 to 275 °C", "earlier_cycles_that_did_grow_where_the_last_doesn't,_if_ten_or_more": {"250 °C": 19, "275 °C": 14, "300 °C": 12}, "C left in broken ligands by its first dose": [6.4, 16, 20, 18, 7.1, 6.2, 3.5], "at_400_°C_where_the_cycles_give_no_growth": {"left_on_each_nm2": {"Si*": 16, "O*": 11}, "most_limiting_step": "C* + O* → CO*, in the dose and purge of SiH4. Its barrier on the bare face is 0.96 eV. Made ten times faster both ways, it raises the growth a few cycles later from 0.00012 to 0.00034, the most of 28 tried that pile up no residue. Over the last 20 of 200 more cycles the mean growth is 0.00063 with that haste, and 0.00028 without."}}, "RPBE": {"outcomes": {"50 to 650 °C": "no growth of NiSi2"}, "°C": [100, 150, 200, 250, 300, 350, 400], "Ni in a cycle": [0, 0, 0, 0, 0, 0, 0], "Si in a cycle": [0, 0, 0, 0, 0, 0, 0], "Ni from the precursor alone, with no sink for its carbon": [0, 0, 0, 0, 0, 0, 0], "Ni from the precursor alone, if its residues can form solids, and its carbon graphite, with no barrier": [0, 0, 0, 0, 0, 0, 0], "still_changing_in_the_last_cycle": "525 °C", "C left in broken ligands by its first dose": [0, 0, 0, 0, 0, 0, 0], "at_400_°C_where_the_cycles_give_no_growth": {"left_on_each_nm2": {"Si*": 1.5}, "most_limiting_step": "Ni(dmap)2* → Ni(CH3N(CH3)CH2C(CH3)O)(dmap)* + H*, in the dose and purge of Ni(dmap)2. Its barrier on the bare face is 0.69 eV. Made ten times faster both ways, it raises the growth a few cycles later from 5.8e-05 to 0.00057, the most of 22 tried that pile up no residue. Over the last 20 of 200 more cycles the mean growth is 0.00053 with that haste, and 5.8e-05 without."}}, "rev-vdW-DF2, if every adsorbate crowds every other": {"50 to 525 °C": "no growth of NiSi2, with solid SiO2 favoured", "550 to 650 °C": "self-limited growth, off the film's composition, with solid SiO2 favoured"}}, "one_simulated_cycle": {"about": "Cycle 100 of rev-vdW-DF2's simulation at 400 °C, on each nm². Only the largest amounts are given.", "doses": [{"dose": "Ni(dmap)2", "gases_given_off_less_taken_up": {}, "left_after_its_purge": {"Si*": 16, "O*": 11}, "change_in_solids": {}}, {"dose": "SiH4", "gases_given_off_less_taken_up": {}, "left_after_its_purge": {"Si*": 16, "O*": 11}, "change_in_solids": {}}]}, "simulated_window_up_to_400_°C": {"rev-vdW-DF2": "none", "r²SCAN+rVV10": "none", "optB88-vdW": "none", "RPBE": "none", "agreement": "No functional has one.", "rev-vdW-DF2, if every adsorbate crowds every other": "none"}}